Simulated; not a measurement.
{"material": "amorphous Ti₃₂Zr₂₆W₂₄B₁₈", "nominal_atomic_percent": {"B": 18.0, "Ti": 32.0, "W": 24.0, "Zr": 26.0}, "how_its_cells_were_made": "The learned potential PET-MAD-S 1.6 cooled 6 melts of about 100 atoms (starting temperature 4400 to 4500 K) at 120 K/ps, with its pressure corrected to DFT's, to 45% of their starting temperature, and then to 300 K in a few ps. VASP, in r²SCAN at one k-point, without spin, then relaxed each glass's atoms and volume at 0 K. So fast a quench leaves more disorder than a real glass has, and the composition may really crystallise or unmix.", "cell": "Number 4 of 6. One cell's values scatter about the glass's.", "atoms_in_the_cell": {"B": 18, "Ti": 32, "W": 24, "Zr": 26}, "structure": {"method": "A learned potential's quench, relaxed in r²SCAN by VASP.", "cubic_cell_side_angstrom": 11.836, "positions_angstrom": {"B": [[7.38, 7.41, 8.14], [2.11, 8.39, 8.73], [2.81, 0.86, 6.89], [1.16, 0.79, 3.79], [1.15, 4.83, 7.29], [8.92, 7.96, 2.16], [4.96, 7.53, 5.89], [5.87, 3.81, 7.25], [8.85, 11.22, 2.61], [11.3, 4.79, 1.1], [10.03, 4.31, 0.0], [7.56, 10.14, 11.55], [5.65, 2.85, 3.75], [1.83, 6.37, 2.86], [10.44, 10.51, 10.58], [10.75, 8.21, 5.39], [2.48, 9.51, 3.72], [2.34, 9.15, 5.39]], "Ti": [[5.32, 0.46, 3.62], [4.6, 2.08, 8.09], [0.02, 7.0, 8.56], [5.56, 6.17, 7.65], [11.25, 7.31, 1.41], [9.66, 10.2, 5.65], [3.0, 0.29, 9.31], [9.77, 1.08, 6.85], [3.93, 2.42, 5.36], [4.21, 10.03, 2.24], [7.02, 11.75, 1.2], [0.52, 10.6, 4.97], [1.57, 11.13, 2.23], [7.67, 10.99, 7.31], [0.62, 0.03, 7.31], [5.81, 1.55, 10.6], [9.93, 3.45, 5.01], [7.14, 9.4, 2.73], [11.26, 5.96, 6.02], [3.14, 1.64, 2.54], [7.55, 7.9, 0.29], [3.59, 6.63, 9.77], [0.86, 7.73, 4.3], [7.53, 2.34, 8.39], [1.61, 0.41, 11.66], [8.0, 1.61, 3.05], [11.33, 5.3, 3.29], [5.05, 11.77, 6.47], [4.58, 7.6, 0.79], [2.77, 10.23, 7.36], [1.67, 2.53, 8.38], [3.76, 7.48, 3.79]], "W": [[5.99, 7.32, 10.13], [4.64, 9.58, 5.07], [0.21, 9.86, 0.26], [9.11, 5.88, 1.2], [3.47, 4.43, 7.56], [9.54, 7.84, 7.39], [8.08, 9.05, 9.54], [5.62, 9.94, 11.18], [0.42, 8.87, 6.92], [1.32, 7.61, 10.93], [1.94, 8.35, 1.74], [9.3, 9.82, 0.73], [2.88, 11.62, 4.81], [9.5, 6.98, 4.1], [5.62, 11.46, 9.01], [1.65, 4.93, 9.5], [10.33, 8.18, 10.56], [9.86, 3.25, 1.98], [0.7, 9.98, 9.45], [6.71, 6.91, 2.7], [7.42, 11.15, 4.62], [4.25, 0.2, 0.48], [10.2, 10.31, 8.32], [11.29, 5.78, 10.91]], "Zr": [[0.69, 2.75, 2.4], [7.28, 8.1, 5.59], [3.19, 2.89, 11.09], [7.69, 4.49, 3.4], [1.92, 5.36, 0.72], [5.26, 5.09, 5.21], [0.08, 3.01, 11.2], [10.46, 0.51, 0.95], [10.81, 3.93, 8.25], [4.28, 4.7, 2.67], [7.01, 2.09, 5.67], [8.36, 2.82, 11.35], [10.7, 9.55, 3.04], [5.25, 8.94, 8.0], [11.18, 0.85, 9.62], [10.52, 0.77, 4.01], [8.34, 0.04, 10.13], [5.71, 2.55, 1.3], [2.7, 7.03, 6.77], [3.07, 9.64, 10.86], [2.03, 4.91, 4.76], [8.54, 5.91, 9.88], [8.18, 5.11, 6.81], [5.64, 4.24, 9.7], [0.88, 2.32, 5.61], [6.36, 5.34, 0.43]]}}, "density": {"method": "The volume that VASP's r²SCAN gave after the learned potential's quench.", "known_error": "Against 31 measured amorphous metals it was 3% high on average, and its root-mean-square error in a change was 9%.", "g_per_cm3": 8.52}, "resistivity": {"method": "Calculated by the Kubo–Greenwood formula, in r²SCAN without spin, by our plane-wave PAW DFT code, at 500 eV on a shifted 3×3×3 mesh. The formula's delta function is broadened to a half-width of 0.1 eV at 1/e of its height. The conductivity is averaged over the axes. The structure is VASP's relaxed one, with no thermal motion, so the temperature enters only by the Fermi function. Spin–orbit coupling, localisation beyond the cell, and a real sample's impurities, voids and surfaces are left out.", "known_error": "It narrowly missed our bar on 93 measured amorphous metals with under 40% of Mn, Fe and Co. It was about 10% low on average, and the root-mean-square error of the logarithm was 26% (32% among films), against 53% for one constant. By a split made afterwards, the 71 that are based on transition metals give 21% against 28%, with 83% of clearly different pairs in the right order, where our bar is 85%. All ten that measure over 300 µΩ cm came out at 0.4 to 0.7 of that. Only one of the 93 held nitrogen, and none was a boride or phosphide of an early transition metal.", "cautions": ["Some of these results are doubtful; see the notes after them."], "at_300_k_microohm_cm": 185.0, "at_other_broadenings_microohm_cm": {"0.05 eV": 192.0, "0.2 eV": 176.0, "0.4 eV": 165.0}, "notes_on_the_results": {"cautions": ["In this cell, the program found no broadening at which the conductivity is level at 300 K.", "Among the checked alloys that were calculated at 100 to 200 µΩ cm, one constant did as well as this method (22%), so a small difference from another such alloy may not be real."]}}, "density_of_states": {"method": "Our sums over the same levels, in r²SCAN without spin, by our plane-wave PAW DFT code, each broadened by exp(−x²/s²) with s = 0.15 eV, and counting both spins.", "known_error": "It wasn't checked against measurements. A measured Sommerfeld coefficient is larger than the bare one, by the electrons' coupling to vibrations and spins.", "at_the_fermi_level_per_ev_and_atom": 0.83}, "run_times": ["r²SCAN ground state and Kubo–Greenwood sums in our DFT code (100 atoms): 293 s on 16 vCPUs (AMD EPYC)."]}